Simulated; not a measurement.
{"formula": "CsRb2CdH5", "space_group": "I4/mcm", "property": "doping limits", "method": {"name": "r²SCAN supercells of the charged native defects, at one k-point, corrected for their size, and set against HSE06's band edges", "program": "VASP 6.6.1, with our DFT code for the band edges and the permittivity, and pydefect 0.10.1 for the correction", "known_error": "Where two crystals' limits differed by 0.75 eV or more, the one with the lower value had reached the higher measured carrier density in 26 of 26 p-type pairs, mostly against three oxides, and 36 of 47 n-type ones, and in wide gaps the limits can be too hopeful by 0.7 eV or more."}, "notes": ["A limit is the Fermi level at which the first of these native defects costs nothing, and says nothing of whether a dopant dissolves or is shallow.", "The remaining notes are on the crystal's structure and ground state.", "The gap in r²SCAN is typically 20 to 30% too narrow, by our tests."], "structure": {"cell": {"a": 8.079, "c": 12.334}, "sites": [["Cs", "4a", 0, 0, 0.25], ["Rb", "8h", 0.1804, 0.6804, 0], ["Cd", "4b", 0, 0.5, 0.25], ["H", "4c", 0, 0, 0], ["H", "16l", 0.1269, 0.6269, 0.3413]], "relaxed_in": "r²SCAN", "starting_structure": "a calculated one from the Alexandria database"}, "values": {"host_band_gap_eV": 3.79, "p_type_limit_above_valence_band_eV": 1.85, "n_type_limit_below_conduction_band_eV": 0.45, "growth_for_these_limits": "the one that needs the least gas"}, "ground_state": {"method": "r²SCAN", "program": "our DFT code", "energy_above_hull_meV_per_atom": 0, "magnetic_order": "none"}, "notes_on_the_results": {"notes": ["The limits are from vacancies of Cs, Rb, Cd and H; the vacancy of a whole CdH₄ ion; interstitial Cs, Rb, Cd and H; the antisites Cs on H, Rb on H, Cd on H, Cd on Cs, Cd on Rb, H on Cd, Cs on Cd and Rb on Cd. Net charges are in brackets, with any spin. With its electrons paired, each is taken at its usual charges, or, if it has none, at growing charges of both signs, up to one that is too great for it, and beyond 4 only as far as its ions' full charges lead. Unpaired electrons are tried where one of those states has a level for them. A listed state needn't be the defect's stable one anywhere in the gap, and at a high charge may include carriers that the host traps beside it. No molecular ion was calculated as an interstitial. The supercell has 72 atoms, and its images lie 11.4 Å apart. There, at one mean-value k-point, away from Γ, VASP relaxed 74 defect structures with PBEsol, and then, with r²SCAN, each defect's best at each charge that it held. A relaxation stops, often at its first step in the second functional, once it is predicted to gain under 4 meV more in the first or 8 meV in the second, and that gain is counted. One that runs out of steps may have up to 50 meV left. The size correction (after Kumagai and Oba) uses a static permittivity of 7.4 to 8.1 by axis.", "Aligned by the mean electrostatic potential, HSE06's valence-band top lies 0.46 eV below r²SCAN's, and its conduction-band bottom 0.16 eV above r²SCAN's, whose gap is 3.16 eV with the supercell's settings. The chemical potentials are bounded by the crystal's competing phases, calculated in our DFT code with r²SCAN at 0 K, and by H₂ at 1000 K and 1 bar, with free energies from CODATA and the NIST-JANAF tables. Any lower form of its own formula is ignored.", "p-type limit: 1.85 eV, counted from the valence-band top into the gap. With the Fermi level there, the H vacancy (+) costs nothing. This is with chemical potentials, counted from the elements at 0 K, of −0.24 eV for Cs, −0.19 eV for Rb, −0.09 eV for Cd and −0.32 eV for H, in equilibrium with solid Cs₃CdH₅ from the Materials Project, solid Rb₃Cd₁₆ (structure by analogy) and solid RbH from the Materials Project. By these energies the crystal can't form from H₂ at 1000 K and 1 bar (−0.71 eV for H), so the growth that needs the least of that gas is taken, whether or not it is the best. For p-type doping it is usually the worst. The limit depends on how stable solid Rb₃Cd₁₆ really is, for which only a predicted structure was used.", "In that growth, with the Fermi level at the valence-band top, the formation energies, in the order in which the donors would pin it, are −1.85 eV for the H vacancy (+), −3.10 eV for the CdH₄ vacancy (2+), −1.55 eV for the CdH₄ vacancy (+, spin 1/2), −1.16 eV for interstitial H (+), −2.07 eV for Cs on H (2+), −2.06 eV for Rb on H (2+), −2.51 eV for Cd on H (3+), −1.39 eV for interstitial Cd (2+), −0.59 eV for Cd on Rb (+), −0.46 eV for interstitial Rb (+), −0.72 eV for Cd on H (2+, spin 1/2), −0.29 eV for Cd on Cs (+), −0.22 eV for Cd on H (+), −0.08 eV for interstitial Cs (+), 0.91 eV for Rb on H (+, spin 1/2) and 1.00 eV for interstitial Cd (+, spin 1/2). Around the H vacancy (+), its 4 nearest Rb (at first 2.97 Å away) move about 0.2 Å outwards, and its 2 nearest Cs (at first 3.08 Å away) move about 0.15 Å outwards.", "n-type limit: 0.45 eV, counted from the conduction-band bottom into the gap. With the Fermi level there, the Rb vacancy (−) costs nothing. This is in the same growth. The limit depends on how stable solid Rb₃Cd₁₆ really is, for which only a predicted structure was used.", "In that growth, with the Fermi level at the conduction-band bottom, the formation energies, in the order in which the acceptors would pin it, are −0.45 eV for the Rb vacancy (−), −0.36 eV for the H vacancy (−), −0.19 eV for the Cs vacancy (−), −0.26 eV for the Cd vacancy (2−), 0.17 eV for interstitial H (−), 0.61 eV for Rb on Cd (−), 1.26 eV for Cd on H (2−, spin 1/2), 0.65 eV for H on Cd (−), 2.38 eV for Cd on H (3−), 0.82 eV for Cd on H (−) and 1.06 eV for Cs on Cd (−). Where a defect costs more at a greater charge, by these energies it never takes that charge with the Fermi level in the gap. For the Cd vacancy (−) and Cs on H (2−) there is only a rough estimate from PBEsol, by which each would pin the Fermi level later. Around the Rb vacancy (−), its 8 nearest H (at first 2.95 to 3.19 Å away) move about 0.2 Å outwards.", "HSE06 often falls short in a gap this wide. DD-RSH-CAM, a hybrid whose exact exchange follows the crystal's screening in r²SCAN, puts the band edges 5.3 eV apart, by our DFT code and without spin–orbit coupling. With its edges in place of HSE06's, the same defects would give a p-type limit of 2.78 eV and an n-type limit of 1.01 eV. In our tests on four oxides and nitrides, published n-type limits lay within about 0.2 eV of DD-RSH-CAM's, and three p-type ones between the two hybrids'.", "Cs on H (4+), Cs on H (3+), Rb on H (4+) and Rb on H (3+) are left out, since each doesn't hold that charge here, and takes electrons from the valence band or from distant atoms. Cs on H (4−), Cs on H (−), Cs on H (3−), Rb on H (2−) and Rb on H (−) are left out, since each doesn't hold that charge here, and gives electrons to the conduction band or to distant atoms. Whether a defect holds a charge was tested only in PBEsol or r²SCAN, so a state that is left out might be held with the Fermi level between r²SCAN's band edge and HSE06's. A hole or an electron in a wide orbital that is made of a band's own states is taken to move with that band's edge from r²SCAN to HSE06. The formation energies above include that change, which is 0.16 eV for Cd on H (2−, spin 1/2)."]}, "run_times": {"this_property": ["Our DFT code, r²SCAN single point (18 atoms, 3×3×3 k-mesh): 7 s on 4 vCPUs (Intel Xeon).", "Our DFT code, HSE06 single point with band energies (18 atoms, 16 k-points, bands at 1 k-point): 44 s on 16 vCPUs (Intel Xeon).", "Our DFT code, r²SCAN single point with band energies (18 atoms, 75 k-points, bands at 4 k-points): 11 s on 4 vCPUs (Intel Xeon).", "Our DFT code, r²SCAN DFPT Γ-point phonons, permittivity and Born charges with their ground state (18 atoms, 3×3×3 k-mesh, further k-points of its own for the field's response): 42 s on 16 vCPUs (Intel Xeon).", "pydefect, finite-size charge corrections, 103 runs: 1 to 4 s each on 4 vCPUs, summing to 3.2 min.", "Our DFT code, r²SCAN DFPT permittivity and Born charges with their ground state (18 atoms, 3×3×3 k-mesh, further k-points of its own for the field's response): 22 s on 16 vCPUs (Intel Xeon).", "Our DFT code, RPA@r²SCAN dielectric matrix at one q-point with its ground state (18 atoms, 1 k-point, 1,679 empty bands, 150 eV screening cutoff): 40 s on 16 vCPUs (Intel Xeon).", "Our DFT code, DD-RSH-CAM single point (18 atoms, 16 k-points): 24 s on 16 vCPUs (Intel Xeon).", "Our DFT code, DD-RSH-CAM's screened stand-in single point with band energies (18 atoms, 16 k-points, bands at 1 k-point): 39 s on 16 vCPUs (Intel Xeon).", "Its runs, timed or not, include those on the perfect crystal, and any on an element, but not those behind its hull of competing phases."]}}